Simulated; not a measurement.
{"formula": "Ag3CrO4Cl", "space_group": "P4/nmm", "property": "Seebeck coefficient against doping and temperature", "of": {"carriers": "electrons"}, "method": {"name": "Boltzmann equation at a constant relaxation time, on HSE06's bands with spin–orbit coupling, as our own script fitted them to its levels and r²SCAN's", "program": "The DFT code and BoltzTraP2 26.3.1", "known_error": "In our only tests with gaps over 1 eV in r²SCAN, on three oxides and TiCoSb, whose gaps reach 2.2 eV, it fell short of all 14 measured coefficients, typically by a third."}, "notes": ["BoltzTraP2 interpolated the bands from 167 k-points that symmetry leaves distinct, and misses further points near the edges by about 3 meV.", "Each mass is that of one parabolic band with as many electrons and the same conductivity or Seebeck coefficient.", "The values without an axis are for grains of all orientations side by side.", "While one sign of carrier conducts, the coefficient depends on how the relaxation time changes with energy, and not on its length. The second set of values has scattering in proportion to the density of states, which in doped crystals missed measurements by more, nearly always falling short, and sometimes had the wrong sign.", "Doping only moves the Fermi level in the static crystal's bands, which is crude at 10²¹ per cm³. Phonon drag and polarons are left out, and whether the crystal can be so doped or so heated isn't calculated.", "The remaining notes are on the crystal's structure and ground state.", "The gap in r²SCAN is typically 20 to 30% too narrow, by our tests."], "caution": "Some of these results are doubtful; see the notes after them.", "values": {"net_doping_per_cm3": [1e+18, 1e+19, 1e+20, 1e+21], "seebeck_coefficient_microvolt_per_K": {"300 K": [-612, -416, -229, -84], "600 K": [-714, -516, -320, -140], "900 K": [-766, -568, -370, -181]}, "seebeck_coefficient_with_scattering_by_density_of_states_microvolt_per_K": {"300 K": [-532, -336, -155, -42], "600 K": [-638, -440, -247, -80], "900 K": [-696, -498, -302, -118]}, "seebeck_coefficient_by_axis_microvolt_per_K": {"a": {"300 K": [-612, -415, -228, -81], "600 K": [-708, -509, -313, -130], "900 K": [-756, -558, -360, -169]}, "c": {"300 K": [-613, -416, -231, -90], "600 K": [-725, -527, -332, -156], "900 K": [-783, -584, -387, -199]}}, "conductivity_over_relaxation_time_1e18_per_ohm_m_s": {"300 K": [0.014, 0.14, 1.4, 12], "600 K": [0.012, 0.12, 1.2, 11], "900 K": [0.0098, 0.098, 0.97, 8.7]}, "conductivity_over_relaxation_time_by_axis_1e18_per_ohm_m_s": {"a": {"300 K": [0.013, 0.13, 1.3, 12], "600 K": [0.012, 0.12, 1.1, 9.9], "900 K": [0.0091, 0.09, 0.89, 7.8]}, "c": {"300 K": [0.014, 0.14, 1.4, 13], "600 K": [0.013, 0.13, 1.3, 12], "900 K": [0.011, 0.11, 1.1, 10]}}, "fermi_level_above_the_conduction_band_bottom_eV": {"300 K": [-0.11, -0.05, 0.01, 0.13], "600 K": [-0.29, -0.17, -0.05, 0.1], "900 K": [-0.5, -0.33, -0.15, 0.06]}, "conductivity_mass_in_electron_masses": {"300 K": [2.1, 2.1, 2.1, 2.3], "600 K": [2.3, 2.3, 2.4, 2.7], "900 K": [2.9, 2.9, 2.9, 3.2]}, "seebeck_mass_in_electron_masses": {"300 K": [2.5, 2.5, 2.7, 2.9], "600 K": [2.8, 2.8, 2.8, 2.8], "900 K": [2.8, 2.8, 2.8, 2.7]}, "highest_power_factor_over_relaxation_time_1e10_W_per_m_K2_s": {"300 K": 9.8, "600 K": 21, "900 K": 29}, "doping_at_that_power_factor_per_cm3": {"300 K": 5e+20, "600 K": 7e+20, "900 K": 1e+21}, "seebeck_coefficient_at_that_power_factor_microvolt_per_K": {"300 K": -125, "600 K": -162, "900 K": -181}, "gap_of_these_bands_eV": 2.25}, "structure": {"origin_choice": 2, "cell": {"a": 7.356, "c": 5.266}, "sites": [["Ag", "2c", 0.25, 0.25, 0.383], ["Ag", "4d", 0, 0, 0], ["Cr", "2b", 0.75, 0.25, 0.5], ["Cl", "2c", 0.25, 0.25, 0.8615], ["O", "8i", 0.25, 0.5691, 0.3123]], "relaxed_in": "r²SCAN", "starting_structure": "a measured one from the Crystallography Open Database"}, "ground_state": {"method": "r²SCAN", "program": "dft", "energy_above_hull_meV_per_atom": 4, "magnetic_order": "none"}, "notes_on_the_results": {"notes": ["The bands are r²SCAN's, corrected by a fit to HSE06's own levels at 37 k-points. Near the edges the fit misses a point that is left out of it by about 6 meV, on average.", "The bands have a gap of 2.25 eV, against a gap of 1.31 eV in r²SCAN with spin–orbit coupling.", "Within 0.3 eV of their bottom, the conduction bands have minima at Γ (one valley) and at Γ (one valley, 0.05 eV higher).", "The highest power factor is sought among the dopings of 10¹⁷ to 10²¹ per cm³ that give the coefficient the carriers' own sign, and leave the Fermi level within 0.5 eV of the gap. At 900 K it is still rising at one of those limits."]}, "run_times": {"this_property": ["r²SCAN+SOC single point with band energies, 6 runs (18 atoms, 45 k-points): from 14 s (bands at 7 k-points) to 55 s (bands at 24 k-points) on 16 vCPUs, summing to 4.0 min.", "Gaussian-process model of a hybrid's correction to the bands, 3 runs: 2 s each on 4 vCPUs (AMD EPYC), summing to 6 s.", "HSE06+SOC single point with band energies, 4 runs (18 atoms, 16 k-points, light settings): from 95 s (bands at 9 k-points) to 4.9 min (bands at 6 k-points) on 32 vCPUs (Intel Xeon), summing to 14 min.", "BoltzTraP2, band interpolation and Boltzmann transport (18 atoms, 14 bands, 167 irreducible k-points): 6 s on 4 vCPUs (AMD EPYC).", "BoltzTraP2, band interpolation and search for valleys (18 atoms, 14 bands, 167 irreducible k-points): 2 s on 4 vCPUs (AMD EPYC).", "Together these used 8.4 vCPU-hours."]}}